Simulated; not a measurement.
{"material": "Al₀.₃₇₅Ga₀.₆₂₅N/Al₀.₁₂₅Ga₀.₈₇₅N on AlN(0001)", "family": "junctions of wurtzite nitrides and oxides", "design": {"substrate": "AlN", "face": "0001", "first": "Al0.375Ga0.625N", "second": "Al0.125Ga0.875N"}, "junction": "Al₀.₃₇₅Ga₀.₆₂₅N/Al₀.₁₂₅Ga₀.₈₇₅N on AlN(0001)", "substrate": "AlN", "face": "0001", "method": "VASP. Each layer is strained to the substrate's lattice and relaxed in r²SCAN+rVV10. Its band edges are HSE06's, plus the shift that spin–orbit coupling gives the valence edge in r²SCAN. A superlattice of the two, relaxed in r²SCAN, lines them up. An alloy's conduction edge is the centre of its lowest unfolded valley.", "check_against_measurements": {"summary": "Against ten measured wurtzite junctions, all with GaN or ZnO as one side, changes in the barrier for holes were worse than predicting none. That comes from ScAlN on GaN, which missed a second-hand value (Jin et al., 2020, as quoted by Lonergan et al., 2026) by 0.79 eV. Our DFT code gives the same barrier within 0.01, and the cause is unchecked. Scandium was left out of these rules after that was seen. The other nine missed by 0.07 on average, where their measured barriers average only 0.11 and none is over 0.25, so they miss the bar too. Of four barriers for electrons, two came out at about half the measured value, and one at over twice it. Larger barriers are unchecked, and the gaps weren't scored.", "properties": {"barrier for electrons": {"bar": "missed, with only four measured junctions against the six needed, which were 0.18 eV off on barriers that average 0.33", "least_change_taken_as_resolved": "0.35 eV"}, "barrier for holes": {"bar": "missed, with an error in a change of 0.25 eV, or 0.09 without one junction with scandium, where predicting no change has 0.17 and the bar is half of that", "least_change_taken_as_resolved": "0.35 eV"}}, "failed": {"barrier for holes, counting one junction with scandium, which was then left out of the family": "an error in a change of 0.25 eV, against a bar of 0.09 and 0.17 for predicting no change"}}, "limits": "The atoms are at rest and the interfaces abrupt. Each layer is taken as coherent and uniform, whether or not it could be grown so. This method's gaps are mostly too small, by up to about 0.3 eV in cubic III–V compounds, 0.5 in cubic II–VI ones and 0.9 in ZnO, so it can close a narrow gap that is really open. On this polar face the layers' polarisation gives them fields. The barriers are the steps at the interfaces, without those. An alloy's small cell can split its top valence bands without any strain, which lifts its valence edge. The small cell also mixes the valleys, so the conduction edge can lie 0.3 eV above the cell's lowest level, and is then uncertain by about 0.1. The line-up is the mean over two cuts of the alloy's cell, of which the first is shown.", "definition": "A barrier is the step in energy that a carrier meets in passing from the first layer into the second, as the mean of the superlattice's two interfaces. For electrons it is the second layer's conduction edge less the first's, and for holes the first layer's valence edge less the second's.", "barriers_eV": {"HSE06": {"electrons": -0.308, "holes": -0.242}, "HSE06 with spin–orbit coupling": {"electrons": -0.308, "holes": -0.241}}, "alignment_as_calculated": "of type I, with both carriers in the second layer, though its smaller barrier is near enough to zero for the method's error to change the type", "fields_along_0001_in_the_superlattices_layers_MV_per_cm": [1.3, -1.0], "first_layer": {"material": "Al0.375Ga0.625N", "cell": "one special quasirandom structure of 32 atoms", "unstrained_a_by_Vegards_law_A": 3.152, "mean_strain_in_plane_percent": -1.59, "strain_along_growth_axis_percent": 0.94, "mean_tensile_stress_in_plane_GPa": -7.6, "mean_bond_lengths_A": {"Al–N": 1.88, "Ga–N": 1.929}, "band_gap_eV": {"HSE06": 4.134, "HSE06 with spin–orbit coupling": 4.133}, "HSE06_valleys_above_conduction_edge_eV": {"Γ": [0.0], "U": [1.5, 1.5, 1.51], "K": [1.95], "M": [2.58, 2.58, 2.59]}, "r2SCAN_splitting_of_top_two_valence_bands_by_strain_and_the_cells_low_symmetry_eV": 0.017, "structure_before_relaxing": {"cell_A": [[6.204, 0.0, 0.0], [-3.102, 5.373, 0.0], [0.0, 0.0, 10.302]], "symbols": ["Al", "N", "Ga", "N", "Ga", "N", "Al", "N", "Ga", "N", "Al", "N", "Ga", "N", "Ga", "N", "Ga", "N", "Ga", "N", "Ga", "N", "Al", "N", "Ga", "N", "Ga", "N", "Al", "N", "Al", "N"], "positions_A": [[-0.0, 1.791, 1.288], [-0.0, 1.791, 3.219], [1.551, 0.895, 3.863], [1.551, 0.895, 0.644], [-0.0, 1.791, 6.439], [-0.0, 1.791, 8.371], [1.551, 0.895, 9.015], [1.551, 0.895, 5.795], [-1.551, 4.477, 1.288], [-1.551, 4.477, 3.219], [-0.0, 3.582, 3.863], [-0.0, 3.582, 0.644], [-1.551, 4.477, 6.439], [-1.551, 4.477, 8.371], [-0.0, 3.582, 9.015], [-0.0, 3.582, 5.795], [3.102, 1.791, 1.288], [3.102, 1.791, 3.219], [4.653, 0.895, 3.863], [4.653, 0.895, 0.644], [3.102, 1.791, 6.439], [3.102, 1.791, 8.371], [4.653, 0.895, 9.015], [4.653, 0.895, 5.795], [1.551, 4.477, 1.288], [1.551, 4.477, 3.219], [3.102, 3.582, 3.863], [3.102, 3.582, 0.644], [1.551, 4.477, 6.439], [1.551, 4.477, 8.371], [3.102, 3.582, 9.015], [3.102, 3.582, 5.795]]}, "structure_after_relaxing": {"cell_A": [[6.204, 0.0, 0.0], [-3.102, 5.373, 0.0], [0.0, 0.0, 10.3]], "symbols": ["Al", "N", "Ga", "N", "Ga", "N", "Al", "N", "Ga", "N", "Al", "N", "Ga", "N", "Ga", "N", "Ga", "N", "Ga", "N", "Ga", "N", "Al", "N", "Ga", "N", "Ga", "N", "Al", "N", "Al", "N"], "positions_A": [[-0.002, 1.787, 1.276], [-0.003, 1.83, 3.174], [1.545, 0.9, 3.856], [1.513, 0.913, 0.612], [-0.001, 1.796, 6.455], [0.001, 1.753, 8.398], [1.548, 0.896, 9.023], [1.553, 0.899, 5.792], [-1.556, 4.478, 1.284], [-1.52, 4.456, 3.233], [0.002, 3.575, 3.859], [0.002, 3.544, 0.656], [-1.544, 4.475, 6.453], [-1.58, 4.498, 8.402], [0.006, 3.583, 9.019], [0.035, 3.598, 5.761], [3.104, 1.792, 1.258], [3.105, 1.794, 3.199], [4.658, 0.897, 3.867], [4.69, 0.911, 0.602], [3.104, 1.788, 6.479], [3.101, 1.787, 8.437], [4.657, 0.889, 9.01], [4.652, 0.859, 5.815], [1.554, 4.48, 1.285], [1.519, 4.459, 3.228], [3.099, 3.582, 3.881], [3.099, 3.588, 0.578], [1.545, 4.476, 6.447], [1.58, 4.498, 8.344], [3.096, 3.587, 8.996], [3.069, 3.597, 5.827]]}}, "second_layer": {"material": "Al0.125Ga0.875N", "cell": "one special quasirandom structure of 32 atoms", "unstrained_a_by_Vegards_law_A": 3.172, "mean_strain_in_plane_percent": -2.21, "strain_along_growth_axis_percent": 1.15, "mean_tensile_stress_in_plane_GPa": -10.7, "mean_bond_lengths_A": {"Al–N": 1.874, "Ga–N": 1.925}, "band_gap_eV": {"HSE06": 3.584, "HSE06 with spin–orbit coupling": 3.584}, "HSE06_valleys_above_conduction_edge_eV": {"Γ": [0.0], "U": [1.81, 1.82, 1.81], "K": [2.38], "M": [3.08, 3.09, 3.08]}, "r2SCAN_splitting_of_top_two_valence_bands_by_strain_and_the_cells_low_symmetry_eV": 0.007, "structure_before_relaxing": {"cell_A": [[6.204, 0.0, 0.0], [-3.102, 5.373, 0.0], [0.0, 0.0, 10.449]], "symbols": ["Al", "N", "Ga", "N", "Ga", "N", "Ga", "N", "Ga", "N", "Al", "N", "Ga", "N", "Ga", "N", "Ga", "N", "Ga", "N", "Ga", "N", "Ga", "N", "Ga", "N", "Ga", "N", "Ga", "N", "Ga", "N"], "positions_A": [[-0.0, 1.791, 1.306], [-0.0, 1.791, 3.265], [1.551, 0.895, 3.918], [1.551, 0.895, 0.653], [-0.0, 1.791, 6.531], [-0.0, 1.791, 8.49], [1.551, 0.895, 9.143], [1.551, 0.895, 5.878], [-1.551, 4.477, 1.306], [-1.551, 4.477, 3.265], [-0.0, 3.582, 3.918], [-0.0, 3.582, 0.653], [-1.551, 4.477, 6.531], [-1.551, 4.477, 8.49], [-0.0, 3.582, 9.143], [-0.0, 3.582, 5.878], [3.102, 1.791, 1.306], [3.102, 1.791, 3.265], [4.653, 0.895, 3.918], [4.653, 0.895, 0.653], [3.102, 1.791, 6.531], [3.102, 1.791, 8.49], [4.653, 0.895, 9.143], [4.653, 0.895, 5.878], [1.551, 4.477, 1.306], [1.551, 4.477, 3.265], [3.102, 3.582, 3.918], [3.102, 3.582, 0.653], [1.551, 4.477, 6.531], [1.551, 4.477, 8.49], [3.102, 3.582, 9.143], [3.102, 3.582, 5.878]]}, "structure_after_relaxing": {"cell_A": [[6.204, 0.0, 0.0], [-3.102, 5.373, 0.0], [0.0, 0.0, 10.429]], "symbols": ["Al", "N", "Ga", "N", "Ga", "N", "Ga", "N", "Ga", "N", "Al", "N", "Ga", "N", "Ga", "N", "Ga", "N", "Ga", "N", "Ga", "N", "Ga", "N", "Ga", "N", "Ga", "N", "Ga", "N", "Ga", "N"], "positions_A": [[-0.0, 1.793, 1.318], [-0.0, 1.831, 3.21], [1.543, 0.899, 3.911], [1.514, 0.913, 0.668], [0.0, 1.799, 6.52], [-0.0, 1.794, 8.457], [1.546, 0.895, 9.147], [1.549, 0.897, 5.851], [-1.548, 4.477, 1.325], [-1.518, 4.459, 3.269], [-0.0, 3.574, 3.9], [0.0, 3.542, 0.662], [-1.541, 4.474, 6.517], [-1.545, 4.478, 8.462], [-0.0, 3.579, 9.149], [0.0, 3.578, 5.79], [3.102, 1.79, 1.312], [3.102, 1.792, 3.247], [4.66, 0.899, 3.911], [4.69, 0.913, 0.668], [3.102, 1.788, 6.53], [3.102, 1.787, 8.473], [4.658, 0.895, 9.147], [4.655, 0.897, 5.851], [1.548, 4.477, 1.325], [1.518, 4.459, 3.269], [3.102, 3.584, 3.923], [3.102, 3.585, 0.644], [1.541, 4.474, 6.517], [1.545, 4.478, 8.462], [3.102, 3.584, 9.133], [3.102, 3.581, 5.861]]}}, "superlattice_before_relaxing": {"cell_A": [[6.204, 0.0, 0.0], [-3.102, 5.373, 0.0], [0.0, 0.0, 31.093]], "symbols": ["Al", "N", "Ga", "N", "Ga", "N", "Al", "N", "Ga", "N", "Al", "N", "Ga", "N", "Ga", "N", "Ga", "N", "Ga", "N", "Ga", "N", "Al", "N", "Ga", "N", "Ga", "N", "Al", "N", "Al", "N", "Al", "N", "Ga", "N", "Ga", "N", "Al", "N", "Ga", "N", "Ga", "N", "Ga", "N", "Ga", "N", "Al", "N", "Ga", "N", "Ga", "N", "Ga", "N", "Ga", "N", "Al", "N", "Ga", "N", "Ga", "N", "Ga", "N", "Ga", "N", "Ga", "N", "Ga", "N", "Ga", "N", "Ga", "N", "Ga", "N", "Ga", "N", "Al", "N", "Ga", "N", "Ga", "N", "Al", "N", "Ga", "N", "Ga", "N", "Ga", "N", "Ga", "N"], "positions_A": [[-0.002, 1.787, 1.276], [-0.003, 1.83, 3.174], [1.545, 0.9, 3.856], [1.513, 0.913, 0.612], [-0.001, 1.796, 6.455], [0.001, 1.753, 8.398], [1.548, 0.896, 9.023], [1.553, 0.899, 5.792], [-1.556, 4.478, 1.284], [-1.52, 4.456, 3.233], [0.002, 3.575, 3.859], [0.002, 3.544, 0.656], [-1.544, 4.475, 6.453], [-1.58, 4.498, 8.402], [0.006, 3.583, 9.019], [0.035, 3.598, 5.761], [3.104, 1.792, 1.258], [3.105, 1.794, 3.199], [4.658, 0.897, 3.867], [4.69, 0.911, 0.602], [3.104, 1.788, 6.479], [3.101, 1.787, 8.437], [4.657, 0.889, 9.01], [4.652, 0.859, 5.815], [1.554, 4.48, 1.285], [1.519, 4.459, 3.228], [3.099, 3.582, 3.881], [3.099, 3.588, 0.578], [1.545, 4.476, 6.447], [1.58, 4.498, 8.344], [3.096, 3.587, 8.996], [3.069, 3.597, 5.827], [-0.002, 1.787, 11.576], [-0.003, 1.83, 13.474], [1.545, 0.9, 14.156], [1.513, 0.913, 10.913], [-1.556, 4.478, 11.584], [-1.52, 4.456, 13.534], [0.002, 3.575, 14.159], [0.002, 3.544, 10.956], [3.104, 1.792, 11.558], [3.105, 1.794, 13.499], [4.658, 0.897, 14.168], [4.69, 0.911, 10.902], [1.554, 4.48, 11.586], [1.519, 4.459, 13.528], [3.099, 3.582, 14.182], [3.099, 3.588, 10.879], [-0.0, 1.793, 16.768], [0.0, 1.831, 18.661], [1.543, 0.899, 19.361], [1.514, 0.913, 16.118], [0.0, 1.799, 21.97], [-0.0, 1.794, 23.908], [1.546, 0.895, 24.597], [1.549, 0.897, 21.301], [-1.548, 4.477, 16.775], [-1.518, 4.459, 18.72], [-0.0, 3.574, 19.351], [0.0, 3.542, 16.113], [-1.541, 4.474, 21.968], [-1.545, 4.478, 23.913], [-0.0, 3.579, 24.6], [0.0, 3.578, 21.24], [3.102, 1.79, 16.763], [3.102, 1.792, 18.698], [4.66, 0.899, 19.361], [4.69, 0.913, 16.118], [3.102, 1.788, 21.981], [3.102, 1.787, 23.923], [4.658, 0.895, 24.597], [4.655, 0.897, 21.301], [1.548, 4.477, 16.775], [1.518, 4.459, 18.72], [3.102, 3.584, 19.373], [3.102, 3.585, 16.094], [1.541, 4.474, 21.968], [1.545, 4.478, 23.913], [3.102, 3.584, 24.584], [3.102, 3.581, 21.312], [-0.0, 1.793, 27.197], [0.0, 1.831, 29.089], [1.543, 0.899, 29.79], [1.514, 0.913, 26.547], [-1.548, 4.477, 27.204], [-1.518, 4.459, 29.148], [-0.0, 3.574, 29.779], [0.0, 3.542, 26.541], [3.102, 1.79, 27.192], [3.102, 1.792, 29.126], [4.66, 0.899, 29.79], [4.69, 0.913, 26.547], [1.548, 4.477, 27.204], [1.518, 4.459, 29.148], [3.102, 3.584, 29.802], [3.102, 3.585, 26.523]]}, "superlattice_after_relaxing": {"cell_A": [[6.204, 0.0, 0.0], [-3.102, 5.373, 0.0], [0.0, 0.0, 31.093]], "symbols": ["Al", "N", "Ga", "N", "Ga", "N", "Al", "N", "Ga", "N", "Al", "N", "Ga", "N", "Ga", "N", "Ga", "N", "Ga", "N", "Ga", "N", "Al", "N", "Ga", "N", "Ga", "N", "Al", "N", "Al", "N", "Al", "N", "Ga", "N", "Ga", "N", "Al", "N", "Ga", "N", "Ga", "N", "Ga", "N", "Ga", "N", "Al", "N", "Ga", "N", "Ga", "N", "Ga", "N", "Ga", "N", "Al", "N", "Ga", "N", "Ga", "N", "Ga", "N", "Ga", "N", "Ga", "N", "Ga", "N", "Ga", "N", "Ga", "N", "Ga", "N", "Ga", "N", "Al", "N", "Ga", "N", "Ga", "N", "Al", "N", "Ga", "N", "Ga", "N", "Ga", "N", "Ga", "N"], "positions_A": [[-0.001, 1.802, 1.281], [-0.003, 1.838, 3.177], [1.543, 0.9, 3.861], [1.512, 0.914, 0.647], [-0.001, 1.795, 6.464], [0.001, 1.754, 8.403], [1.549, 0.897, 9.026], [1.551, 0.898, 5.796], [-1.538, 4.47, 1.285], [-1.514, 4.454, 3.235], [0.003, 3.577, 3.874], [-0.001, 3.536, 0.573], [-1.545, 4.476, 6.462], [-1.58, 4.498, 8.408], [0.007, 3.584, 9.026], [0.035, 3.599, 5.771], [3.103, 1.788, 1.284], [3.104, 1.793, 3.217], [4.66, 0.896, 3.873], [4.692, 0.914, 0.643], [3.103, 1.79, 6.479], [3.102, 1.789, 8.437], [4.656, 0.889, 9.015], [4.654, 0.858, 5.818], [1.538, 4.471, 1.281], [1.513, 4.457, 3.226], [3.099, 3.586, 3.883], [3.102, 3.584, 0.629], [1.546, 4.476, 6.453], [1.582, 4.498, 8.347], [3.096, 3.587, 9.004], [3.069, 3.6, 5.828], [-0.001, 1.785, 11.574], [-0.001, 1.827, 13.465], [1.54, 0.901, 14.176], [1.515, 0.914, 10.911], [-1.555, 4.481, 11.589], [-1.518, 4.461, 13.535], [-0.001, 3.569, 14.157], [0.002, 3.545, 10.959], [3.103, 1.79, 11.567], [3.102, 1.789, 13.508], [4.664, 0.901, 14.178], [4.69, 0.91, 10.904], [1.554, 4.482, 11.595], [1.518, 4.461, 13.539], [3.102, 3.583, 14.179], [3.099, 3.587, 10.886], [-0.0, 1.801, 16.758], [-0.0, 1.835, 18.653], [1.541, 0.899, 19.352], [1.513, 0.914, 16.124], [-0.0, 1.799, 21.963], [-0.0, 1.794, 23.904], [1.547, 0.896, 24.591], [1.548, 0.896, 21.295], [-1.538, 4.471, 16.764], [-1.514, 4.457, 18.712], [-0.0, 3.575, 19.347], [-0.0, 3.536, 16.051], [-1.542, 4.474, 21.961], [-1.546, 4.478, 23.908], [-0.0, 3.58, 24.594], [-0.0, 3.579, 21.237], [3.101, 1.787, 16.768], [3.102, 1.791, 18.7], [4.662, 0.899, 19.352], [4.69, 0.914, 16.126], [3.102, 1.789, 21.97], [3.102, 1.788, 23.917], [4.657, 0.896, 24.591], [4.656, 0.896, 21.295], [1.538, 4.47, 16.764], [1.514, 4.457, 18.712], [3.102, 3.585, 19.363], [3.102, 3.582, 16.112], [1.541, 4.474, 21.961], [1.546, 4.478, 23.909], [3.102, 3.584, 24.579], [3.102, 3.582, 21.305], [-0.0, 1.794, 27.186], [0.0, 1.831, 29.077], [1.538, 0.901, 29.79], [1.515, 0.914, 26.542], [-1.547, 4.478, 27.199], [-1.515, 4.461, 29.147], [-0.0, 3.57, 29.773], [-0.0, 3.543, 26.538], [3.102, 1.789, 27.19], [3.102, 1.789, 29.129], [4.665, 0.901, 29.788], [4.689, 0.914, 26.543], [1.547, 4.478, 27.199], [1.515, 4.46, 29.147], [3.102, 3.585, 29.789], [3.102, 3.585, 26.522]]}, "run_times": ["r²SCAN+rVV10 relaxation of a strained layer in VASP, 2 runs (32 atoms): 836 to 1,243 s each on 16 vCPUs (AMD EPYC).", "r²SCAN and HSE06 levels of a strained layer in VASP, 2 runs (32 atoms): 1,508 to 3,158 s each on 16 vCPUs (AMD EPYC).", "r²SCAN levels of a strained layer, without and with spin–orbit coupling, in VASP, 2 runs (32 atoms): 513 to 1,049 s each on 16 vCPUs (AMD EPYC).", "r²SCAN relaxation of the superlattice in VASP, 2 runs (96 atoms): 1,702 to 1,869 s each on 60 vCPUs (AMD EPYC)."]}